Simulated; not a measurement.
{"formula": "BS", "space_group": "R-3m", "property": "point defect", "of": {"defect": "As on S's site"}, "method": {"name": "r²SCAN+rVV10 supercell at one k-point, searched from several starting structures in PBEsol, corrected for its size, and set against HSE06's band edges", "program": "VASP 6.6.1, with our DFT code for the band edges and the permittivity, and pydefect 0.10.1 for the correction", "known_error": "Twenty-four acceptors' levels were 0.26 eV from measured ones on average, and mostly too deep; formation energies were 0.5 eV off for Schottky and Frenkel pairs, nearly all in halides, and a like calculation of neutral oxygen vacancies was 0.8 eV off."}, "notes": ["Charges from +1 to −1 were calculated, in a supercell of 64 atoms whose images lie 9.8 Å apart. There, at one mean-value k-point, away from Γ, VASP relaxed seven defect structures with PBEsol, and then, with r²SCAN+rVV10, the best at each charge that the defect held. A relaxation stops, often at its first step in the second functional, once it is predicted to gain under 4 meV more in the first or 8 meV in the second, and that gain is counted. One that runs out of steps may have up to 50 meV left. The size correction (after Kumagai and Oba) uses a static permittivity of 4.0 to 7.6 by axis.", "The remaining notes are on the crystal's structure and ground state.", "The gap in r²SCAN+rVV10 is typically 20 to 30% too narrow, by our tests."], "caution": "Some of these results are doubtful; see the notes after them.", "values": {"host_band_gap_eV": 2.96, "stable_charges": [0, -1], "further_charges_may_be_stable": true, "transition_levels": [{"charges": "0/-1", "above_valence_band_eV": null, "below_conduction_band_eV": null}], "formation_energy_with_fermi_level_at_valence_band_top_eV": {"0": null, "-1": 2.07}, "formation_energy_with_fermi_level_in_mid_gap_eV": 0.59, "growth_for_these_energies": {"favours_the_defect": "most", "chemical_potentials_from_elements_at_0_K_eV": {"As": 0.0, "S": -0.73}, "in_equilibrium_with": ["elemental As", "solid B₆S from our own calculations"]}, "unpaired_electrons": {"0": 1, "-1": 0}}, "structure": {"cell": {"a": 3.05, "c": 20.446}, "sites": [["B", "6c", 0, 0, 0.0415], ["S", "6c", 0, 0, 0.251]], "relaxed_in": "r²SCAN+rVV10", "starting_structure": "a calculated one from the Open Quantum Materials Database"}, "ground_state": {"method": "r²SCAN+rVV10", "program": "our DFT code", "energy_above_hull_meV_per_atom": 0, "magnetic_order": "none"}, "notes_on_the_results": {"notes": ["Aligned by the mean electrostatic potential, HSE06's valence-band top lies 0.46 eV below r²SCAN+rVV10's, and its conduction-band bottom 0.24 eV above r²SCAN+rVV10's, whose gap is 2.26 eV with the supercell's settings. Unless it is said below, a deep level stays put while those edges move, so its depth changes by that edge's shift.", "At a charge of 0 the hole has a wide orbital made of the band's own states, so that hole's energy is counted from the valence-band top, and moves with it from r²SCAN to HSE06. It isn't clear whether one of its orbitals shifts with a band edge from r²SCAN to HSE06, which leaves its acceptor level (between 0.36 and 0.82 eV above the valence-band top) unsettled.", "At a charge of −1, it has 3 B at 2.07 Å, where S had 3 B at 1.95 Å. At a charge of 0, with one unpaired electron, it has 3 B at 2.04 Å, where S had 3 B at 1.95 Å.", "At a charge of 0 the defect can capture an electron from the conduction-band bottom, which frees 2.60 eV. Its luminescence isn't settled, since its level (0/−1) turns on whether one of its orbitals moves with a band edge, which is in doubt, so these numbers are only for information. The atoms then move, by 0.9 amu^½ Å in mass-weighted distance, and give 0.16 eV to phonons, so the emission peaks at 2.44 eV. Of that relaxation, 0.04 eV is the correction for the cell's size, mostly for the ions' polarisation beyond it. The motion and its forces are only those within the cell. By the forces that set off that motion, the phonons' mean energy is 79 meV, and so the Huang–Rhys factor is 2.0. That makes the band 0.26 eV wide at half its height in the cold, and 0.28 eV at 300 K. The two states' parabolas cross 9.4 eV up, which is the classical barrier to capture without light. Any error in HSE06's gap passes into these energies.", "These numbers aren't settled, and are only for information. With the Fermi level at the valence-band top, the formation energy came out at 1.71 eV at a charge of 0. Counted from the valence-band top, the runs put the level (0/−1) at 0.36 eV.", "With the Fermi level at the valence-band top, the formation energy is 2.02 eV at a charge of +1. By these runs that charge is never stable, and in a larger cell the defect may not keep it.", "With the Fermi level less than 0.88 eV below the conduction-band bottom its energy is below zero, so it would form until it had pushed the Fermi level back.", "Only the nearest neighbours are listed, so longer bonds may be left out. HSE06 often makes so wide a gap too narrow, by a few tenths of an eV or, in the widest, by over 2 eV, so levels may lie further from one edge or both than is given, and one just inside the true gap may be missed. The edges' error also passes into the formation energies of charged states, and of those with a shallow or localised carrier."]}, "run_times": {"this_property": ["Our DFT code, r²SCAN single point, 2 runs (4 atoms): 2 s (200 k-points) and 3 s (722 k-points) on 4 vCPUs (Intel Xeon 6975P-C).", "Our DFT code, r²SCAN single point with band energies, 3 runs (4 atoms): from 5 s (200 k-points, bands at 34 k-points) to 12 s (200 k-points, bands at 105 k-points) on 4 vCPUs, summing to 22 s.", "Our DFT code, HSE06 single point with band energies (4 atoms, 200 k-points, bands at 3 k-points): 14 s on 16 vCPUs (AMD EPYC).", "Our DFT code, r²SCAN DFPT Γ-point phonons, permittivity and Born charges with their ground state (4 atoms, 200 k-points, further k-points of its own for the field's response): 16 s on 4 vCPUs (AMD EPYC).", "pydefect, finite-size charge corrections, 9 runs: 2 to 3 s each on 4 vCPUs (AMD EPYC), summing to 22 s.", "Its runs, timed or not, include those on the perfect crystal, and any on an element, but not those behind its hull of competing phases."]}}